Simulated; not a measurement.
{"formula": "HgZn2Se3", "space_group": "Cc", "property": "point defect", "of": {"defect": "Se vacancy", "site": ["Se", "4a", 0.1405, 0.0947, 0.3961]}, "method": {"name": "HSE06 supercell at one k-point, with the atoms held where r²SCAN+rVV10 left them after a search in PBEsol, and corrected for its size", "program": "VASP 6.6.1, with our DFT code for the band gap and the permittivities, and pydefect 0.10.1 for the correction", "known_error": "Seven anion vacancies' levels were 0.5 eV from measured ones on average."}, "notes": ["Charges from +2 to −2 were calculated, in a supercell of 48 atoms whose images lie 10.8 Å apart. There, at one mean-value k-point, away from Γ, VASP relaxed 16 defect structures with PBEsol, and then, with r²SCAN+rVV10, the best at each charge that the defect held. A relaxation stops, often at its first step in the second functional, once it is predicted to gain under 4 meV more in the first or 8 meV in the second, and that gain is counted. One that runs out of steps may have up to 50 meV left. The size correction (after Kumagai and Oba) uses a static permittivity of 12.6 to 13.4 by axis. Of three sites it is on the one that is lowest at a charge of +2, by 0.18 and 0.24 eV in PBEsol. Its other charges were started only there, and on another site its levels may differ.", "The remaining notes are on the crystal's structure and ground state.", "Without spin–orbit coupling, a narrow gap in r²SCAN+rVV10 of a compound of Sb, Te, Hg or Tl can be too wide as well as too narrow.", "With spin–orbit coupling a gap in r²SCAN+rVV10 is usually too narrow, so it needn't be nearer the real one than the gap without."], "caution": "Some of these results are doubtful; see the notes after them.", "structure": {"cell": {"a": 7.094, "b": 12.335, "c": 7.073, "beta": 109.09}, "sites": [["Hg", "4a", 0, 0.0873, 0], ["Zn", "4a", 0.0025, 0.417, 0.0037], ["Zn", "4a", 0.0034, 0.2545, 0.5056], ["Se", "4a", 0.1055, 0.4184, 0.3698], ["Se", "4a", 0.1379, 0.2629, 0.8726], ["Se", "4a", 0.1405, 0.0947, 0.3961]], "relaxed_in": "r²SCAN+rVV10", "starting_structure": "a calculated one from the Alexandria database"}, "values": {"host_band_gap_eV": 1.44, "stable_charges": [2, 0], "transition_levels": [{"charges": "+2/0", "above_valence_band_eV": 0.74, "below_conduction_band_eV": 0.7}]}, "ground_state": {"method": "r²SCAN+rVV10", "program": "our DFT code", "energy_above_hull_meV_per_atom": 15, "magnetic_order": "none"}, "notes_on_the_results": {"notes": ["VASP then ran HSE06 on six of the defect's structures and on the perfect cell, with the atoms held. Those are the states that were stable in r²SCAN or might become so, and the hybrid hasn't tested any other charge. The valence-band top is the perfect cell's highest level, moved by r²SCAN's step from its k-point to the true top, and the gap of 1.4 eV is HSE06's by our DFT code. These values leave out spin–orbit coupling, which narrows the ground state's gap by 0.11 eV.", "As the Fermi level rises through the gap, the defect's charge goes from +2 to 0. (+2/0) lies 0.74 eV above the valence-band top and 0.70 eV below the conduction-band bottom. It takes more than one electron at once (negative U), and there the charge +1 lies 0.65 eV higher. No negative state was found to be stable in the gap (though the crossing (0/−1) lies only 0.47 eV inside the conduction band).", "Counting from the valence-band top, the study from r²SCAN+rVV10's energies, in the same gap, has (+2/0) at 0.53 eV.", "At a charge of +2, its 2 nearest Zn (at first 2.43 Å away) move about 0.55 Å outwards, and its 2 nearest Hg (at first 2.65 Å away) move about 0.55 Å outwards. At a charge of 0, its 2 nearest Zn (at first 2.43 Å away) move about 0.4 Å outwards, and its 2 nearest Hg (at first 2.65 Å away) move about 0.85 Å inwards.", "Not every starting structure settled in the search for a distortion that traps an electron at a charge of +2, so a lower state at a charge of +1 may have been missed."]}, "run_times": {"this_property": ["Our DFT code, r²SCAN single point, 2 runs (12 atoms): 14 s (36 k-points) and 34 s (135 k-points) on 4 vCPUs (AMD EPYC).", "Our DFT code, r²SCAN single point with band energies (12 atoms, 100 k-points, bands at 150 k-points): 22 s on 16 vCPUs (AMD EPYC).", "Our DFT code, r²SCAN single point with band energies, 2 runs (12 atoms): 22 s (4×4×4 k-mesh, bands at 4 k-points) and 26 s (100 k-points, bands at 5 k-points) on 4 vCPUs (AMD EPYC).", "Our DFT code, HSE06 single point (12 atoms, 4×4×4 k-mesh): 2.6 min on 16 vCPUs (AMD EPYC).", "Our DFT code, r²SCAN DFPT Γ-point phonons, permittivity and Born charges with their ground state (12 atoms, 100 k-points, further k-points of its own for the field's response): 3.1 min on 16 vCPUs (AMD EPYC).", "pydefect, finite-size charge corrections, 27 runs: 2 to 4 s each on 4 vCPUs, summing to 58 s.", "Its runs, timed or not, include those on the perfect crystal, and the semilocal search for the defect's structures."]}}